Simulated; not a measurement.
{"material": "amorphous Si₂₇Se₇₃", "nominal_atomic_percent": {"Se": 73.0, "Si": 27.0}, "how_its_cells_were_made": "A learned potential (a NEP) cooled 6 melts of about 100 atoms (starting temperature 1200 K) at 0.7 K/ps, under 0.3 GPa, and another, PET-MAD, annealed them. VASP, in r²SCAN+rVV10 without spin, then relaxed each glass's atoms and volume at 0 K. The melts were cooled under a load, which was chosen to bring six trial glasses near their measured densities. So fast a quench leaves more disorder than a real glass has, and the composition may really crystallise or unmix.", "cells": 6, "density": {"method": "The volume that VASP's r²SCAN+rVV10 gave after the learned potential's quench.", "known_error": "It was about 4% under the measured density in 32 chalcogenide glasses and films.", "g_per_cm3": 3.4}, "thermal_conductivity": {"method": "Calculated by the harmonic theory of Allen and Feldman, in r²SCAN+rVV10 without spin, by our plane-wave PAW DFT code. That relaxed each cell's atoms again at its volume, to 0.003 eV/Å, and found its force constants by perturbation theory, at 300 eV and Γ. They were interpolated to 4×4×4 wavevectors, with the long-ranged forces of the Born charges. A mode's diffusivity sums its couplings to the others by the heat flux, and we gave that sum's delta function a Gaussian's standard deviation of 0.45 to 0.46 meV, which is four spacings of the lower half of the modes. The modes have Bose–Einstein statistics, and the structure is frozen at every temperature. Anharmonicity, the long free paths of sound waves, any electrons' heat and a film's interfaces are left out.", "known_error": "It usually reads low, and it failed its check on changes. For about 35 chalcogenide glasses and films at room temperature, it gave a median of about 0.75 of the measured value, and 0.6 to 1.15 for eight in ten. Most bulk selenides read about 0.7, as did Ge₂Sb₂Te₅, the best-measured film, while one laboratory's films and two Te-rich glasses mostly read high. It followed the changes among bulk Ge–Ga–Se glasses, but among like tellurides it did worse than assuming none. Other temperatures are unchecked, and many such glasses soften or crystallise below 600 K.", "numerical_tests": "In tests on about ten chalcogenide cells, another k-point moved the value at 300 K by up to 4%, and the recommended 500 eV by about 1% at most. Leaving out the Born charges' forces lowered it by 2 to 6%. VASP's force constants, with our own sum, gave 7% more in one cell. Twice the atoms moved GeSe₂'s by −1 ± 3%.", "cautions": ["Some of these results are doubtful; see the notes after them."], "at_300_k_w_per_m_k": 0.135, "its_standard_error_over_the_cells": 0.004, "by_cell_at_300_k_w_per_m_k": {"1": 0.129, "2": 0.137, "3": 0.14, "4": 0.15, "5": 0.127, "6": 0.128}, "thermal_diffusivity_at_300_k_mm2_per_s": 0.116, "by_temperature_w_per_m_k": {"100 K": 0.109, "150 K": 0.12, "200 K": 0.127, "250 K": 0.132, "300 K": 0.135, "400 K": 0.139, "500 K": 0.14, "600 K": 0.142}, "notes_on_the_results": {"cautions": ["In cell 6, some interpolated modes away from Γ are imaginary, and are left out."]}}, "minimum_thermal_conductivity": {"method": "Cahill and Pohl's formula, for comparison, with the speeds of sound from Voigt's averages of VASP's r²SCAN+rVV10 elastic constants. For those a learned potential proposed how the ions follow a strain.", "known_error": "It reads high. For about 35 chalcogenides, the value at 300 K was a median 1.3 times the measured one, and 1.1 to 2.1 for eight in ten. Such cells' Young's moduli average about 14% under the measured ones, so the speeds are probably a little low.", "longitudinal_and_transverse_speeds_km_per_s": [2.03, 1.09], "at_300_k_w_per_m_k": 0.23, "at_high_temperature_w_per_m_k": 0.23}, "thermodynamics": {"method": "Our harmonic sums over the same r²SCAN+rVV10 modes of our DFT code, at constant volume.", "known_error": "They weren't checked against measurements. They leave out anharmonicity, expansion, the glass transition and the configurational entropy.", "heat_capacity_j_per_g_k": {"100 K": 0.224, "150 K": 0.276, "200 K": 0.309, "250 K": 0.33, "300 K": 0.343, "400 K": 0.359, "500 K": 0.367, "600 K": 0.371}, "vibrational_entropy_at_300_k_j_per_k_and_mole_of_atoms": 36.4, "zero_point_energy_mev_per_atom": 37.2}, "vibrations": {"method": "Our sums over the same harmonic r²SCAN+rVV10 modes and Allen–Feldman diffusivities of our DFT code, with the cells pooled. A participation ratio is 1 where all atoms share a mode's energy equally.", "known_error": "They weren't checked against measurements. In four cells of various glasses, VASP's wavenumbers agreed within about 5 cm⁻¹ (root mean square). So small a cell describes the lowest band poorly, and overstates a localised mode's participation ratio.", "columns": ["per cent of the modes", "their mean diffusivity in mm²/s", "per cent of the conductivity at 300 K", "their mean participation ratio at Γ", "per cent of the infrared intensity at Γ, by the Born charges of every cell"], "by_wavenumber_per_cm": {"0 to 50": [14.5, 0.285, 39.8, 0.38, 0.1], "50 to 100": [20.2, 0.148, 28.5, 0.37, 0.8], "100 to 150": [17.8, 0.084, 14.0, 0.34, 1.4], "150 to 200": [5.2, 0.046, 2.2, 0.19, 0.4], "200 to 250": [10.4, 0.014, 1.3, 0.11, 1.8], "250 to 300": [4.8, 0.004, 0.1, 0.04, 1.3], "300 to 350": [2.0, 0.007, 0.1, 0.04, 4.0], "350 to 400": [7.7, 0.079, 4.5, 0.11, 52.4], "400 to 450": [7.9, 0.109, 5.9, 0.13, 25.4], "450 to 500": [8.7, 0.063, 3.5, 0.13, 12.0], "500 to 550": [0.6, 0.006, 0.0, 0.04, 0.3]}}, "dielectric_response": {"method": "Perturbation theory in r²SCAN+rVV10 by our DFT code, on one shifted k-point, with the ions' part from the harmonic modes at Γ. One soft mode can dominate that part in a cell, so these are medians over every cell.", "known_error": "These weren't checked against measurements, and defect levels in a quenched cell's gap can inflate them. In 99 chalcogenide cells the electronic constant was a median 6% above that of a method in VASP, and the static one 9%.", "electronic_dielectric_constant": 4.71, "static_dielectric_constant": 5.78, "mean_born_charges_e": {"Se": -0.81, "Si": 2.18}}, "run_times": ["r²SCAN+rVV10 relaxation, perturbation theory with a field and Allen–Feldman sums in our DFT code, 6 runs (100 atoms): 814 to 1,187 s each on 16 vCPUs (AMD EPYC)."]}